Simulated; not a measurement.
{"fragment": "CHOH", "formula": "CH2O", "face": "TaSi₂(10-12)", "about": "Part of a network of reactions for the thermal atomic layer deposition of TaSi2 on itself. The slab was cut from the crystal at rev-vdW-DF2's lattice (a = 4.800, c = 6.586 Å), and is 7.6 Å thick, with its lowest 52% of atoms held and Si outermost. In rev-vdW-DF2 it had the lowest surface energy of 24 endings of 6 low-index faces that aren't polar, each in its smallest cell, at chemical potentials midway between those of the film's equilibria with its two neighbouring solids. In rev-vdW-DF2's tests of this slab with Cl, CO and an adatom, a finer k-mesh than the energies' moved an energy of adsorption by up to 0.009 eV (0.6%), a wider cell (where the site was the same) by 0.01 eV (0.7%), and more held layers by 0.06 eV (3.8%), where the percentages are of those energies' mean size.", "method": "Plane-wave PAW DFT. rev-vdW-DF2 made the structures and vibrations, from starts that learned potentials proposed, and r²SCAN+rVV10, optB88-vdW and RPBE are single points on those structures. optB88-vdW is close kin to rev-vdW-DF2, so their agreement shows little, and RPBE has no dispersion, so it binds large fragments too weakly. A star marks what is adsorbed. Each fragment is alone in its cell on a clean face, where a film that grows is crowded and rough. Energies are electronic, with no zero-point energy unless they say so. The slab is Ta27Si60, with its lowest 45 atoms held, in a cell of 1.53 nm² by 22.5 Å, with a dipole correction. Its k-mesh is 2×2 shifted for structures and 3×3 shifted for energies, which are extrapolated from a Gaussian smearing of 0.2 eV. Each energy had a search for lower electronic states. rev-vdW-DF2's also tested for a magnet, and the other methods have spin only where it found one. Free molecules and solids were relaxed in rev-vdW-DF2 too, in cells and meshes of their own, and each method has one cutoff for them and the slab. Atoms count as bonded within 1.22 times the sum of their covalent radii plus 0.1 Å, and hollows of different stacking aren't told apart. Wavenumbers are with the slab held still, so by the reduced mass the stretch of a bond to one of its atoms is too low, by up to about half where that atom is much the lighter.", "search": "The learned potential PET-MAD relaxed 40 starts, which were made by docking it at random sites. It then tried 16 changes to the lowest. Another learned potential relaxed 96 more starts. DFT relaxed 6 of the proposed structures. Its state came from none of those searches' starts, but from a second search or a saddle's descent.", "known_errors": ["Against 9 binding energies of H, O and small molecules on Ru, Rh and Ir, derived from measurements, the mean absolute error was 0.33 eV (29% of the mean size) in rev-vdW-DF2, 0.49 (43%) in r²SCAN+rVV10, 0.33 (29%) in optB88-vdW and 0.29 (25%) in RPBE. In rev-vdW-DF2, all of them were too strong. RPBE's error is mostly that of NH₃ and two alkanes, which it binds too weakly or not at all. In rev-vdW-DF2, 7 differences between them of over 0.2 eV (0.61 on average) were 25% off, and 100% had the right sign. So rev-vdW-DF2 missed our pass mark (0.2 eV and 25%, with differences under 50% off and 85% right in sign). Trends between faces are barely tested. No measured case had a halogen, a precursor or a large ligand, or was on Mo or a compound.", "A random 75 early fragments were searched again, about three times as hard and from another seed. In rev-vdW-DF2 that found a state over 0.1 eV lower (3% of a mean formation energy) in 6 of them, by at most 0.8 eV. The larger ones among them had had about 50 to 65 starts on PET-MAD, where later ones have 112."], "first_starts_that_became_something_else_on_PET-MAD": {"CO* + 2 H*": 1}, "formation_energy_eV": {"reaction": "CH4(g) + H2O(g) → CHOH* + 2 H2(g)", "rev-vdW-DF2": 1.39, "r²SCAN+rVV10": 1.5, "optB88-vdW": 1.32, "RPBE": 2.23, "range": "0.91 eV, 57% of their mean size (0.18 eV without RPBE)", "signs": "agree"}, "in_rev-vdW-DF2": {"bonded": "C to 1 Si and 2 Ta; O to 1 Ta", "bonds_to_the_slab_Å": {"C1–Si(s)": [1.89], "C1–Ta(s)": [2.44, 2.63], "O3–Ta(s)": [2.16]}, "own_bonds_Å": {"C1–H2": 1.1, "C1–O3": 1.47, "O3–H4": 1.0}, "bader_charge_e": -1.13, "bader_charges_e": {"C1": -0.65, "H2": 0.06, "O3": -1.09, "H4": 0.55}, "work_function_eV": {"clean": 4.94, "with_it": 4.78}, "d_band_centre_of_the_bonded_atoms_when_clean_eV": 0.59, "largest_move_of_a_slab_atom_Å": 1.13, "wavenumbers_cm-1": "155 253 312 400 519 668 755 879 1121 1239 2995 3156", "poses_and_their_eV_above_it_on_the_structures_mesh": [["C to 1 Si and 2 Ta; O to 1 Ta", 0.0], ["C to 1 Si and 2 Ta; H to 1 Ta", 0.16], ["C to 1 Si and 1 Ta; O to 1 Si", 0.18], ["C to 2 Si; O to 1 Ta", 0.22], ["C to 2 Si; O to 1 Ta", 0.29], ["C to 1 Si and 1 Ta", 0.3]], "structure_Å": "C1 0.00 0.00 0.40; H2 -0.24 0.74 1.18; O3 1.30 -0.58 0.76; H4 1.24 -1.57 0.87; Ta(s) -0.85 1.15 -1.57; Ta(s) 2.14 0.05 -1.12; Si(s) -1.30 -1.27 -0.10"}, "notes_on_the_results": {"doubts": ["It moves an atom of the slab by 1.13 Å, so it doesn't simply lie on the face as that was cut."]}, "run_times": ["a search for a fragment's poses with the learned potential PET-MAD (91 atoms): 217 s on 16 vCPUs (Intel Xeon).", "relaxations with a learned potential, and not DFT (91 atoms): 13 s on one shared H100.", "rev-vdW-DF2 relaxation of a slab, 7 runs (87 to 91 atoms): 31 to 250 s each on 16 vCPUs (AMD EPYC, Intel Xeon).", "rev-vdW-DF2 single point on a slab, with a search for lower electronic states, 3 runs (87 to 91 atoms): 24 to 279 s each on 16 vCPUs (AMD EPYC).", "r²SCAN+rVV10 single point on a slab, with a search for lower electronic states, 2 runs (87 to 91 atoms): 109 to 158 s each on 16 vCPUs (AMD EPYC).", "optB88-vdW single point on a slab, with a search for lower electronic states, 2 runs (87 to 91 atoms): 45 to 57 s each on 16 vCPUs (AMD EPYC).", "RPBE single point on a slab, with a search for lower electronic states, 2 runs (87 to 91 atoms): 39 to 50 s each on 16 vCPUs (AMD EPYC).", "rev-vdW-DF2 force constants of an adsorbate by finite differences in the DFT code (91 atoms): 373 s on 16 vCPUs (AMD EPYC)."]}